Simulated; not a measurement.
{"material": "amorphous SiO₂/largely crystalline HfO₂ with an oxide layer of 50% Dy and 50% Pa", "family": "dipole layers between amorphous silica and largely crystalline hafnia", "design": {"dopant": "Dy", "codopant": "Pa", "share": 50}, "added_cations_1e14_per_cm2": {"Dy": 3.63, "Pa": 3.63}, "method": "Learned potentials made this structure. NEP89 quenched the two films, and PET-MAD relaxed them, and then, with every mass set to 25 u, melted the middle of the stack at 5000 K, held it at 3200 K for 4.5 ps, cooled it to 1400 K in 9 ps and then to 100 K, and relaxed it. r²SCAN in our DFT code at 500 eV (PAW, Γ point, dipole correction) then relaxed it for up to 12 steps, towards 0.12 eV/Å. Atoms tagged 0 stayed where the potentials put them, and those tagged 2 moved as one body. The undoped stacks' and crystalline oxides' values were calculated beforehand in our DFT code, with the same PAW files. A threshold shift is the vacuum step of a blank, which is the same stack with a layer of HfO₂, less this stack's. The learned potential is poor for open 4f shells, so it melted Y in place of Dy, and only the DFT relaxation tells the two apart. There Dy is trivalent, with its 4f electrons held in the core, so their levels are left out of the gap.", "check_against_measurements": "This method missed its check: for six elements, differences between mean shifts were 0.32 V off, where 0.25 was allowed and predicting no change gives 0.44. That supports a large change's direction, and not its size. The other quantities are unchecked. Measured with Dy alone, in other stacks: about −0.25 V from a 1 nm cap, of which an unknown share reached the interface (Van Elshocht et al., Journal of Vacuum Science and Technology B 27, 209, 2009). No measured shift was compared for Pa.", "limits": "There is no silicon channel, gate metal or fixed charge, and the layer was put at the interface by hand. The potentials have no explicit long-range electrostatics. PET-MAD's energies favour large dipoles more than r²SCAN's do, so it probably exaggerates differences between layers. The slab's free faces can set its gap. The melt's height is fixed by an assumed volume for each oxide, which the added thickness mostly repeats.", "note": "This is one small glass. Its step scatters from glass to glass by 0.6 to 1.2 V, depending on the layer, so only the mean of many is a prediction. A state's shares are as our DFT code divides it among the atoms, and another division would give other shares.", "caution": "Some of these results are doubtful; see the notes after them.", "zero_of_the_shifts": "The blank only adds HfO₂ to HfO₂, which should shift nothing, yet its vacuum step lies 0.26 ± 0.05 V from that of the stack with no layer, for an unknown cause. So the zero of these shifts is unsure by about that much, and those from the blank were mostly more negative than the measured ones. This layer's mean shift is negative from the blank and positive from the stack with no layer, so the calculation doesn't show which way it moves a threshold.", "threshold_shift_of_all_cells_V": {"mean": -0.192, "standard_error": 0.068, "cells": 128, "mean_from_the_stack_with_no_layer": 0.073}, "r2SCAN": {"vacuum_step_hafnia_less_silica_eV": -1.126, "slab_gap_eV": 2.465, "highest_filled_state_shares": {"O": 0.95, "Si": 0.03, "Hf": 0.0, "Pa": 0.01, "Dy": 0.02}, "lowest_empty_state_shares": {"O": 0.1, "Si": 0.0, "Hf": 0.01, "Pa": 0.89, "Dy": 0.0}, "threshold_shift_V": -0.244, "largest_force_left_eV_per_angstrom": 0.066, "dopants": {"Dy": {"effective_coordination_number": 5.48, "oxygen_bond_angstrom": 2.267, "share_of_its_oxygens_on_Si": 0.48, "share_of_its_oxygens_on_Hf": 0.52}, "Pa": {"effective_coordination_number": 5.47, "oxygen_bond_angstrom": 2.199, "share_of_its_oxygens_on_Si": 0.27, "share_of_its_oxygens_on_Hf": 0.59}}, "Si_O_Si_bridges": 42, "oxygens_on_one_Si": 13, "O_O_bonds": 0}, "structure_from_the_learned_potentials": {"cell_angstrom": [10.5, 10.5, 30.0], "elements": "O O Si O O O O Si Si O O Si O O O Si O O Si Si Si O O Si O O O Si O O Si Si O O O O O Si Si O O O Si Si O O Si O O Si O O O O O O O O O Si O Si Si O O O O Si Si O O Si Hf O O O Hf Hf O O O Hf O Hf O Hf Hf O O Hf Hf O O O O Hf O O O O Hf Hf O Hf Hf O O O O O O O O O Hf Hf Hf Hf O O O O O Hf O O Hf O O O O Hf O O O Hf Hf O O O Hf O O O Pa O Pa Dy O O O Dy O O Pa O O O Dy O O O Dy Pa O O O O", "tags": "100010111010110001101101111100110011101101010001000101011110010100001000112212121111212222222122211212122112112211121222122111111112122211221221111111111111111111111111", "positions_angstrom": [[0.997, 9.893, 13.242], [0.514, 7.755, 8.286], [7.578, 5.099, 6.325], [5.448, 2.96, 7.679], [1.321, 4.85, 14.679], [6.96, 9.418, 6.108], [1.645, 8.097, 11.356], [10.123, 10.044, 14.101], [3.374, 0.08, 9.766], [1.35, 4.02, 5.74], [5.076, 8.049, 14.653], [0.034, 3.964, 6.725], [2.598, 0.122, 11.21], [5.37, 9.315, 17.554], [3.249, 5.728, 5.971], [6.077, 6.374, 8.579], [7.47, 6.648, 5.751], [9.978, 6.156, 10.129], [2.161, 9.385, 12.222], [3.808, 7.034, 6.735], [6.06, 2.58, 10.975], [7.432, 2.27, 10.092], [5.039, 7.69, 5.906], [10.12, 3.464, 16.983], [9.29, 0.882, 13.714], [10.309, 10.256, 15.741], [5.577, 1.048, 11.533], [6.52, 7.036, 11.578], [6.71, 7.757, 8.012], [0.316, 5.029, 7.916], [7.884, 0.827, 9.469], [2.433, 5.085, 13.512], [4.504, 6.445, 8.109], [2.979, 3.756, 7.812], [9.25, 8.653, 14.022], [4.76, 9.727, 9.967], [8.086, 6.848, 11.852], [4.164, 3.02, 8.636], [9.488, 5.937, 11.69], [10.439, 6.552, 12.806], [4.05, 3.232, 5.488], [2.068, 6.188, 9.583], [5.555, 2.891, 6.073], [4.276, 7.459, 13.207], [9.461, 0.794, 8.919], [3.743, 1.508, 9.044], [9.966, 0.881, 7.389], [2.912, 5.565, 16.892], [0.534, 10.145, 7.077], [2.902, 4.169, 6.221], [2.411, 9.718, 8.816], [6.176, 6.346, 10.172], [6.595, 4.036, 5.561], [6.433, 3.306, 12.361], [0.008, 2.388, 7.113], [7.132, 9.774, 15.461], [5.794, 6.54, 12.958], [3.232, 3.7, 13.767], [3.93, 7.0, 11.559], [0.559, 6.25, 8.927], [9.084, 4.483, 6.159], [5.993, 10.031, 10.979], [1.488, 8.949, 7.73], [4.916, 3.402, 10.097], [8.576, 0.774, 6.579], [6.12, 1.372, 5.898], [6.996, 5.216, 7.86], [7.029, 0.372, 6.834], [2.419, 6.666, 11.096], [2.605, 8.134, 6.845], [6.599, 0.377, 8.458], [6.583, 7.89, 6.387], [2.729, 3.626, 15.981], [2.678, 9.095, 20.912], [6.473, 5.593, 24.504], [1.554, 0.345, 22.698], [4.27, 0.542, 17.182], [2.665, 9.092, 22.98], [0.045, 0.594, 18.314], [9.331, 3.843, 22.499], [8.622, 5.515, 20.8], [9.11, 7.511, 20.376], [6.998, 4.253, 17.988], [9.884, 3.718, 20.371], [4.031, 2.095, 24.468], [1.288, 6.074, 18.082], [0.078, 0.341, 24.085], [4.084, 0.346, 22.504], [9.279, 2.094, 24.459], [2.668, 2.094, 22.989], [7.915, 5.592, 22.976], [9.278, 5.597, 24.455], [6.474, 9.088, 24.504], [2.972, 9.587, 16.454], [1.222, 2.093, 24.512], [5.329, 0.339, 24.089], [4.081, 3.842, 22.505], [8.031, 9.279, 20.857], [8.22, 5.922, 14.78], [6.8, 3.84, 22.697], [3.75, 7.399, 20.29], [5.328, 7.34, 24.082], [6.223, 1.629, 17.197], [5.329, 3.841, 24.09], [7.917, 2.092, 22.982], [1.023, 7.612, 16.603], [3.023, 5.602, 20.881], [1.551, 3.843, 22.699], [3.257, 6.424, 14.033], [5.126, 8.938, 20.394], [9.328, 7.341, 22.493], [6.801, 0.341, 22.695], [3.425, 3.411, 18.046], [5.507, 0.835, 19.546], [9.531, 0.39, 20.175], [0.076, 3.842, 24.088], [6.607, 9.406, 19.171], [2.665, 5.594, 22.982], [1.22, 5.595, 24.506], [9.332, 0.346, 22.497], [1.07, 2.838, 16.782], [4.079, 7.34, 22.498], [6.474, 2.089, 24.508], [3.206, 3.745, 20.055], [5.239, 3.651, 19.657], [9.971, 6.601, 18.811], [3.804, 0.191, 20.441], [2.935, 2.0, 20.883], [4.852, 4.105, 15.841], [2.349, 7.633, 18.782], [10.393, 9.061, 19.834], [0.076, 7.342, 24.08], [7.503, 7.57, 19.065], [1.548, 7.343, 22.688], [4.031, 9.09, 24.454], [7.915, 9.091, 22.974], [6.774, 2.392, 19.112], [1.162, 4.465, 19.492], [6.799, 7.342, 22.687], [1.223, 9.089, 24.504], [5.031, 4.752, 17.724], [9.28, 9.093, 24.45], [4.029, 5.595, 24.46], [3.674, 1.746, 15.689], [1.078, 9.558, 17.608], [8.69, 7.737, 16.531], [7.266, 7.758, 14.658], [10.392, 6.617, 14.877], [9.108, 2.903, 15.826], [3.464, 8.931, 13.067], [9.336, 3.272, 18.421], [8.562, 2.964, 13.367], [6.169, 6.49, 16.605], [10.237, 5.11, 16.78], [8.083, 0.932, 16.114], [9.213, 4.38, 11.997], [2.05, 5.319, 11.969], [8.052, 2.26, 20.681], [5.117, 2.738, 14.192], [6.153, 8.658, 11.851], [7.584, 10.202, 10.588], [7.045, 1.918, 14.621], [4.054, 7.633, 16.595], [8.093, 6.076, 17.503], [0.148, 1.966, 20.683], [2.911, 0.369, 18.634], [7.984, 0.414, 18.701], [4.696, 6.456, 18.768]]}, "structure_after_r2SCAN": {"cell_angstrom": [10.5, 10.5, 30.0], "elements": "O O Si O O O O Si Si O O Si O O O Si O O Si Si Si O O Si O O O Si O O Si Si O O O O O Si Si O O O Si Si O O Si O O Si O O O O O O O O O Si O Si Si O O O O Si Si O O Si Hf O O O Hf Hf O O O Hf O Hf O Hf Hf O O Hf Hf O O O O Hf O O O O Hf Hf O Hf Hf O O O O O O O O O Hf Hf Hf Hf O O O O O Hf O O Hf O O O O Hf O O O Hf Hf O O O Hf O O O Pa O Pa Dy O O O Dy O O Pa O O O Dy O O O Dy Pa O O O O", "tags": "100010111010110001101101111100110011101101010001000101011110010100001000112212121111212222222122211212122112112211121222122111111112122211221221111111111111111111111111", "positions_angstrom": [[0.919, 9.836, 13.133], [0.514, 7.755, 8.286], [7.578, 5.099, 6.325], [5.448, 2.96, 7.679], [1.317, 4.957, 14.6], [6.96, 9.418, 6.108], [1.654, 8.144, 11.219], [10.025, 10.061, 13.928], [3.362, 0.095, 9.752], [1.35, 4.02, 5.74], [5.02, 8.223, 14.544], [0.034, 3.964, 6.725], [2.537, 0.194, 11.161], [5.136, 9.495, 17.405], [3.249, 5.728, 5.971], [6.077, 6.374, 8.579], [7.47, 6.648, 5.751], [9.956, 6.172, 10.1], [2.11, 9.427, 12.119], [3.808, 7.034, 6.735], [6.042, 2.586, 10.977], [7.433, 2.27, 10.111], [5.039, 7.69, 5.906], [10.067, 3.583, 16.826], [9.282, 0.908, 13.469], [10.252, 10.311, 15.558], [5.567, 1.056, 11.507], [6.504, 7.053, 11.57], [6.71, 7.757, 8.012], [0.316, 5.029, 7.916], [7.885, 0.829, 9.472], [2.445, 5.182, 13.446], [4.504, 6.445, 8.109], [2.979, 3.756, 7.812], [9.102, 8.701, 13.903], [4.737, 9.728, 9.971], [8.065, 6.87, 11.842], [4.164, 3.02, 8.636], [9.483, 5.998, 11.664], [10.469, 6.668, 12.712], [4.05, 3.232, 5.488], [2.081, 6.186, 9.529], [5.555, 2.891, 6.073], [4.247, 7.563, 13.124], [9.461, 0.794, 8.919], [3.743, 1.508, 9.044], [9.966, 0.881, 7.389], [2.855, 5.707, 16.862], [0.534, 10.145, 7.077], [2.902, 4.169, 6.221], [2.411, 9.718, 8.816], [6.173, 6.342, 10.172], [6.595, 4.036, 5.561], [6.414, 3.318, 12.361], [0.008, 2.388, 7.113], [7.207, 9.804, 15.625], [5.753, 6.588, 12.955], [3.286, 3.831, 13.717], [3.935, 7.061, 11.496], [0.559, 6.25, 8.927], [9.084, 4.483, 6.159], [5.98, 10.046, 10.964], [1.488, 8.949, 7.73], [4.912, 3.413, 10.091], [8.576, 0.774, 6.579], [6.12, 1.372, 5.898], [6.996, 5.216, 7.86], [7.029, 0.372, 6.834], [2.431, 6.714, 11.021], [2.605, 8.134, 6.845], [6.599, 0.377, 8.458], [6.583, 7.89, 6.387], [2.674, 3.764, 15.883], [2.458, 9.271, 20.736], [6.237, 5.781, 24.318], [1.318, 0.533, 22.512], [4.143, 0.77, 17.153], [2.429, 9.28, 22.794], [-0.418, 0.673, 17.963], [9.095, 4.031, 22.314], [8.445, 5.694, 20.563], [8.951, 7.708, 20.198], [6.83, 4.443, 17.903], [9.702, 3.895, 20.184], [3.795, 2.283, 24.283], [1.176, 6.256, 17.952], [-0.158, 0.529, 23.9], [3.848, 0.533, 22.318], [9.043, 2.282, 24.274], [2.432, 2.282, 22.803], [7.679, 5.78, 22.791], [9.042, 5.785, 24.27], [6.238, 9.276, 24.319], [2.784, 9.808, 16.322], [0.986, 2.281, 24.327], [5.094, 0.527, 23.904], [3.845, 4.03, 22.319], [7.813, 9.45, 20.674], [8.148, 5.979, 14.817], [6.564, 4.028, 22.512], [3.567, 7.612, 20.129], [5.092, 7.528, 23.897], [6.085, 1.852, 17.01], [5.093, 4.029, 23.904], [7.681, 2.28, 22.796], [0.988, 7.725, 16.432], [2.804, 5.82, 20.674], [1.315, 4.031, 22.513], [3.218, 6.554, 13.977], [4.925, 9.182, 20.257], [9.092, 7.529, 22.307], [6.565, 0.529, 22.509], [3.346, 3.515, 17.932], [5.13, 1.061, 19.22], [9.274, 0.56, 19.978], [-0.16, 4.03, 23.902], [6.395, 9.498, 18.992], [2.429, 5.782, 22.797], [0.985, 5.783, 24.321], [9.097, 0.534, 22.312], [1.023, 2.965, 16.689], [3.843, 7.528, 22.313], [6.238, 2.277, 24.323], [3.018, 3.926, 19.932], [5.061, 3.897, 19.578], [9.883, 6.786, 18.684], [3.537, 0.381, 20.274], [2.689, 2.186, 20.712], [4.798, 4.308, 15.807], [2.197, 7.859, 18.607], [10.215, 9.278, 19.684], [-0.16, 7.53, 23.894], [7.396, 7.746, 18.845], [1.312, 7.531, 22.502], [3.795, 9.278, 24.269], [7.679, 9.279, 22.789], [6.518, 2.582, 18.945], [0.998, 4.589, 19.334], [6.563, 7.53, 22.502], [0.987, 9.277, 24.319], [4.866, 4.993, 17.673], [9.044, 9.281, 24.264], [3.793, 5.783, 24.274], [3.597, 1.904, 15.593], [0.954, 9.738, 17.428], [8.702, 7.766, 16.419], [7.164, 7.812, 14.633], [10.334, 6.705, 14.784], [9.111, 2.977, 15.643], [3.417, 9.012, 12.967], [9.185, 3.45, 18.214], [8.539, 2.932, 13.263], [6.146, 6.742, 16.469], [10.189, 5.231, 16.656], [8.098, 1.008, 16.133], [9.232, 4.455, 12.014], [2.064, 5.38, 11.904], [7.817, 2.421, 20.496], [5.168, 2.853, 14.298], [6.133, 8.675, 11.845], [7.575, 10.194, 10.578], [7.067, 1.852, 14.569], [3.864, 7.839, 16.427], [8.047, 6.146, 17.373], [-0.091, 2.115, 20.447], [2.593, 0.512, 18.478], [7.657, 0.582, 18.573], [4.59, 6.77, 18.613]]}, "notes_on_the_results": {"known_limit": "Where our DFT code holds a lanthanide's 4f shell in the core, it uses pslibrary's PAW files with an added f projector. That projector was set by agreement with VASP, so a repeat in VASP isn't wholly independent. "}, "run_times": ["melt and quench of 2 cells with the learned potential PET-MAD, 64 runs (168 atoms): 2,068 to 5,717 s each on 4 vCPUs (AMD EPYC, Intel Xeon).", "r²SCAN relaxation in our DFT code, 128 runs (168 atoms): 324 to 1,745 s each on 16 vCPUs (AMD EPYC, Intel Xeon).", "HSE06 single point in our DFT code, 4 runs (168 atoms): 558 to 1,203 s each on 16 vCPUs (AMD EPYC, Intel Xeon)."]}